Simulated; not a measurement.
{"film": "amorphous In–Ga–Zn oxide (In:Ga:Zn = 3:1:1)", "defect": "none", "method": "Plane-wave PAW DFT in VASP 6.6.1, with the potentials In_d, Ga_d_GW, Zn, O and H, at 450 eV, in a periodic amorphous cell of about 72 metal atoms, made self-consistent at the one k-point (¼, ¼, ¼). Each run begins with a rough one in PBEsol, which in a charged cell gives a BRMIX warning, as it starts from neutral atoms. Every run is a single point at a structure that r²SCAN relaxed in our DFT code, in a cell that a learned potential had quenched. The O K edge is the absorption of X-rays by one O's 1s electron, in the dipole approximation, as the mean of three polarisations. The cell is made self-consistent, without spin, with a whole 1s electron or half of one taken from that O and from the cell, in the meta-GGA r²SCAN or LAK. With that density held, the empty levels are found at four special k-points. A line's energy is its level, plus the cost in total energy of the whole hole in the same functional, plus one constant for each method, which puts crystalline ZnO's highest peak at 537.6 eV, the median of seven published spectra, which span 1.1 eV. Lines are Gaussians, 1 eV wide at half height, and there are no vibrations or excitations of a second electron. Everything is for 528 to 548 eV. The edge is where the cross-section first reaches 0.25 Mb, the mean energy is weighted by it, and a peak is a maximum that stands out by 3% of the highest. An initial-state shift is the depth of r²SCAN's 1s level with no hole, less the mean in the perfect cell. The O were drawn at random. In, Ga and Zn count as bonded to O within 2.65, 2.35 and 2.5 Å, and to H within 2.45, 2.2 and 2.25, and H to O within 1.3.", "film's_making": "The film is modelled by 8 cubic, periodic and stoichiometric cells of 168 atoms, with no surface and no hydrogen of their own. A learned potential cooled each from a melt, at 10 K/ps from 1,900 to 700 K, at no pressure. r²SCAN relaxed the cells to zero pressure, though a cube keeps a shear stress of about 1 GPa, and aged them: it put a vacancy (neutral, and +2) or a proton at each O, or a hydride beside each metal atom, relaxed, undid that and relaxed again, and kept any form that was over 0.04 eV lower with no O–O or metal–metal bond. A wider search can still find lower ones. A sputtered or ALD film isn't made so, and its structure may differ.", "known_errors": "At three sites in r²SCAN with a whole hole, a 3×3×3 mesh in place of the four k-points changed the cross-section by 1% on average, and moved the edge and peaks by at most 0.1 eV, though a faint peak can come or go. No larger cell was tried, and no second code has repeated a spectrum.", "lab_check": "Six measured peaks of crystalline β-Ga₂O₃, In₂O₃ and Mg(OH)₂ were compared with our nearest ones. On the scale that we had fixed beforehand, from the highest peaks of ZnO and MgO, r²SCAN's with a whole hole were 1.0 eV off on average, or 30% of the peaks' spacing, which misses our bar of 15%. That matched different peaks of MgO, so after seeing the spectra we set the scale here on ZnO alone. On it the miss is 0.5 eV (15%) with a whole hole in either functional, which is no fresh test. Half a hole does as well on the oxides, but gives no separate first peak in the hydroxide. The heights weren't checked, and we found no measured spectrum of a film like these or of a defect.", "series": "O K edges: perfect cells of amorphous In–Ga–Zn oxide (In:Ga:Zn = 3:1:1)", "cell": {"name": "cell 6", "atoms": "In42 Ga14 Zn14 O98", "side_Å": 13.04, "film's_density_g/cm³": 6.27}, "atoms": [{"O": "atom 129", "neighbours_(and_how_many_O_each_metal_has)": "In at 2.04 Å (4 O), In at 2.05 Å (6 O), In at 2.10 Å (5 O)", "initial-state_shift_in_r²SCAN_eV": 0.23, "cross-section_in_Mb_at_every_0.5_eV_from_528_eV": {"r²SCAN, whole hole": "0.00 0.00 0.00 0.00 0.00 0.01 0.06 0.16 0.38 0.77 1.12 1.15 1.00 0.77 0.59 0.52 0.50 0.52 0.56 0.72 0.88 0.80 0.66 0.53 0.48 0.46 0.43 0.36 0.32 0.32 0.33 0.32 0.30 0.32 0.35 0.35 0.37 0.39 0.40 0.39 0.34"}, "peaks_in_eV_(and_Mb)": {"r²SCAN, whole hole": "533.3 (1.18), 538.0 (0.89), 547.1 (0.41)", "r²SCAN, half a hole": "533.8 (1.24), 538.3 (1.04), 546.8 (0.44)", "LAK, whole hole": "533.3 (1.13), 537.9 (0.88), 546.5 (0.40)"}, "edge_eV": {"r²SCAN, whole hole": 531.74, "r²SCAN, half a hole": 531.68, "LAK, whole hole": 531.7}, "mean_energy_eV": {"r²SCAN, whole hole": 538.32, "r²SCAN, half a hole": 538.46, "LAK, whole hole": 538.28}}, {"O": "atom 161", "neighbours_(and_how_many_O_each_metal_has)": "Zn at 1.94 Å (4 O), Zn at 1.95 Å (5 O), In at 2.08 Å (6 O), In at 2.45 Å (6 O)", "initial-state_shift_in_r²SCAN_eV": -0.3, "cross-section_in_Mb_at_every_0.5_eV_from_528_eV": {"r²SCAN, whole hole": "0.00 0.00 0.00 0.00 0.02 0.06 0.13 0.26 0.43 0.59 0.77 0.85 0.78 0.70 0.63 0.75 0.75 0.64 0.66 0.71 0.70 0.65 0.61 0.63 0.63 0.62 0.63 0.61 0.59 0.53 0.45 0.37 0.30 0.31 0.32 0.30 0.27 0.27 0.28 0.30 0.33"}, "peaks_in_eV_(and_Mb)": {"r²SCAN, whole hole": "533.4 (0.85), 535.7 (0.78), 537.7 (0.72), 539.7 (0.64), 544.9 (0.32)", "r²SCAN, half a hole": "533.2 (0.86), 535.4 (0.83), 537.6 (0.84), 541.4 (0.81)", "LAK, whole hole": "533.3 (0.82), 535.6 (0.75), 537.6 (0.70), 539.8 (0.62)"}, "edge_eV": {"r²SCAN, whole hole": 531.46, "r²SCAN, half a hole": 531.36, "LAK, whole hole": 531.41}, "mean_energy_eV": {"r²SCAN, whole hole": 538.44, "r²SCAN, half a hole": 538.65, "LAK, whole hole": 538.4}}, {"O": "atom 70", "neighbours_(and_how_many_O_each_metal_has)": "Ga at 1.89 Å (4 O), In at 2.17 Å (6 O), In at 2.20 Å (6 O), In at 2.29 Å (5 O)", "initial-state_shift_in_r²SCAN_eV": -0.05, "cross-section_in_Mb_at_every_0.5_eV_from_528_eV": {"r²SCAN, whole hole": "0.00 0.00 0.00 0.00 0.00 0.01 0.04 0.14 0.34 0.55 0.74 0.86 0.81 0.65 0.56 0.60 0.64 0.70 0.80 0.90 1.01 0.99 0.91 0.82 0.69 0.56 0.51 0.50 0.44 0.37 0.34 0.37 0.44 0.45 0.39 0.33 0.31 0.31 0.31 0.32 0.31"}, "peaks_in_eV_(and_Mb)": {"r²SCAN, whole hole": "533.6 (0.87), 538.1 (1.02), 544.3 (0.46)", "r²SCAN, half a hole": "533.7 (0.88), 538.1 (1.14), 544.0 (0.57)", "LAK, whole hole": "533.6 (0.81), 538.1 (0.95), 544.3 (0.47)"}, "edge_eV": {"r²SCAN, whole hole": 531.81, "r²SCAN, half a hole": 531.59, "LAK, whole hole": 531.76}, "mean_energy_eV": {"r²SCAN, whole hole": 538.69, "r²SCAN, half a hole": 538.99, "LAK, whole hole": 538.71}}, {"O": "atom 96", "neighbours_(and_how_many_O_each_metal_has)": "Ga at 1.82 Å (4 O), In at 2.08 Å (6 O), In at 2.13 Å (5 O)", "initial-state_shift_in_r²SCAN_eV": -0.19, "cross-section_in_Mb_at_every_0.5_eV_from_528_eV": {"r²SCAN, whole hole": "0.00 0.00 0.00 0.00 0.00 0.01 0.05 0.12 0.25 0.47 0.76 1.08 1.12 0.79 0.62 0.68 0.75 0.70 0.64 0.67 0.75 0.75 0.65 0.56 0.52 0.54 0.57 0.58 0.54 0.45 0.38 0.38 0.39 0.37 0.32 0.29 0.31 0.31 0.30 0.30 0.30"}, "peaks_in_eV_(and_Mb)": {"r²SCAN, whole hole": "533.8 (1.16), 536.0 (0.75), 538.2 (0.77), 541.3 (0.58)", "r²SCAN, half a hole": "533.7 (1.03), 535.6 (0.89), 538.2 (0.92), 541.3 (0.77)", "LAK, whole hole": "533.7 (1.17), 536.0 (0.75), 538.2 (0.72), 541.4 (0.56)"}, "edge_eV": {"r²SCAN, whole hole": 532.01, "r²SCAN, half a hole": 531.97, "LAK, whole hole": 531.98}, "mean_energy_eV": {"r²SCAN, whole hole": 538.51, "r²SCAN, half a hole": 538.81, "LAK, whole hole": 538.46}}, {"O": "atom 126", "neighbours_(and_how_many_O_each_metal_has)": "Zn at 2.01 Å (4 O), In at 2.12 Å (5 O), In at 2.15 Å (5 O), In at 2.18 Å (5 O)", "initial-state_shift_in_r²SCAN_eV": 0.39, "cross-section_in_Mb_at_every_0.5_eV_from_528_eV": {"r²SCAN, whole hole": "0.00 0.00 0.00 0.00 0.00 0.01 0.03 0.09 0.21 0.43 0.76 1.08 1.23 1.17 0.99 0.82 0.75 0.69 0.62 0.58 0.59 0.66 0.65 0.54 0.48 0.45 0.41 0.40 0.41 0.39 0.34 0.31 0.31 0.32 0.34 0.36 0.37 0.39 0.39 0.40 0.42"}, "peaks_in_eV_(and_Mb)": {"r²SCAN, whole hole": "534.1 (1.24), 538.7 (0.67)", "r²SCAN, half a hole": "534.2 (1.35), 538.4 (0.89)", "LAK, whole hole": "534.1 (1.22), 538.6 (0.64)"}, "edge_eV": {"r²SCAN, whole hole": 532.11, "r²SCAN, half a hole": 532.02, "LAK, whole hole": 532.08}, "mean_energy_eV": {"r²SCAN, whole hole": 538.42, "r²SCAN, half a hole": 538.57, "LAK, whole hole": 538.39}}, {"O": "atom 137", "neighbours_(and_how_many_O_each_metal_has)": "In at 2.14 Å (6 O), In at 2.20 Å (6 O), In at 2.20 Å (5 O), In at 2.24 Å (6 O)", "initial-state_shift_in_r²SCAN_eV": 0.42, "cross-section_in_Mb_at_every_0.5_eV_from_528_eV": {"r²SCAN, whole hole": "0.00 0.00 0.00 0.00 0.00 0.01 0.03 0.11 0.31 0.64 1.04 1.30 1.25 0.93 0.54 0.43 0.53 0.55 0.51 0.57 0.83 1.02 0.94 0.75 0.63 0.59 0.57 0.48 0.36 0.27 0.25 0.25 0.26 0.24 0.19 0.17 0.17 0.20 0.25 0.27 0.29"}, "peaks_in_eV_(and_Mb)": {"r²SCAN, whole hole": "533.6 (1.31), 536.3 (0.56), 538.6 (1.02)", "r²SCAN, half a hole": "533.9 (1.50), 538.6 (1.20)", "LAK, whole hole": "533.6 (1.27), 536.3 (0.54), 538.6 (0.96)"}, "edge_eV": {"r²SCAN, whole hole": 531.87, "r²SCAN, half a hole": 531.71, "LAK, whole hole": 531.85}, "mean_energy_eV": {"r²SCAN, whole hole": 537.89, "r²SCAN, half a hole": 538.07, "LAK, whole hole": 537.91}}, {"O": "atom 146", "neighbours_(and_how_many_O_each_metal_has)": "Ga at 1.90 Å (4 O), Zn at 2.01 Å (4 O), In at 2.17 Å (5 O), In at 2.28 Å (6 O)", "initial-state_shift_in_r²SCAN_eV": 0.43, "cross-section_in_Mb_at_every_0.5_eV_from_528_eV": {"r²SCAN, whole hole": "0.00 0.00 0.00 0.00 0.00 0.00 0.03 0.08 0.16 0.28 0.52 0.95 1.39 1.49 1.15 0.80 0.62 0.56 0.59 0.65 0.69 0.69 0.63 0.58 0.55 0.50 0.45 0.44 0.45 0.43 0.41 0.40 0.39 0.36 0.39 0.41 0.41 0.38 0.37 0.35 0.32"}, "peaks_in_eV_(and_Mb)": {"r²SCAN, whole hole": "534.3 (1.51), 538.2 (0.70), 545.6 (0.42)", "r²SCAN, half a hole": "534.5 (1.51), 538.0 (0.89)", "LAK, whole hole": "534.3 (1.47), 537.9 (0.66)"}, "edge_eV": {"r²SCAN, whole hole": 532.39, "r²SCAN, half a hole": 532.33, "LAK, whole hole": 532.34}, "mean_energy_eV": {"r²SCAN, whole hole": 538.6, "r²SCAN, half a hole": 538.85, "LAK, whole hole": 538.56}}, {"O": "atom 142", "neighbours_(and_how_many_O_each_metal_has)": "Ga at 1.88 Å (4 O), Ga at 2.09 Å (5 O), In at 2.15 Å (5 O)", "initial-state_shift_in_r²SCAN_eV": -0.35, "cross-section_in_Mb_at_every_0.5_eV_from_528_eV": {"r²SCAN, whole hole": "0.00 0.00 0.00 0.00 0.01 0.03 0.10 0.22 0.38 0.59 0.81 1.04 1.14 0.94 0.74 0.68 0.60 0.50 0.54 0.67 0.79 0.86 0.81 0.65 0.53 0.45 0.41 0.37 0.32 0.29 0.30 0.31 0.33 0.37 0.37 0.36 0.40 0.43 0.40 0.38 0.39"}, "peaks_in_eV_(and_Mb)": {"r²SCAN, whole hole": "533.9 (1.14), 538.6 (0.86), 546.4 (0.43)", "r²SCAN, half a hole": "534.1 (1.13), 538.7 (1.08), 546.0 (0.47)", "LAK, whole hole": "533.8 (1.16), 538.4 (0.80), 546.4 (0.42)"}, "edge_eV": {"r²SCAN, whole hole": 531.61, "r²SCAN, half a hole": 531.57, "LAK, whole hole": 531.53}, "mean_energy_eV": {"r²SCAN, whole hole": 538.4, "r²SCAN, half a hole": 538.61, "LAK, whole hole": 538.36}}], "mean_spectrum_of_those_atoms": {"cross-section_in_Mb_at_every_0.5_eV_from_528_eV": {"r²SCAN, whole hole": "0.00 0.00 0.00 0.00 0.00 0.02 0.06 0.15 0.31 0.54 0.81 1.04 1.09 0.93 0.73 0.66 0.64 0.61 0.61 0.68 0.78 0.80 0.73 0.63 0.56 0.52 0.50 0.47 0.43 0.38 0.35 0.34 0.34 0.34 0.33 0.32 0.33 0.34 0.34 0.34 0.34", "r²SCAN, half a hole": "0.00 0.00 0.00 0.00 0.01 0.04 0.10 0.19 0.32 0.50 0.73 0.99 1.12 1.01 0.86 0.79 0.74 0.70 0.72 0.82 0.93 0.97 0.90 0.81 0.74 0.69 0.66 0.61 0.54 0.47 0.44 0.43 0.43 0.41 0.38 0.38 0.38 0.38 0.38 0.37 0.37", "LAK, whole hole": "0.00 0.00 0.00 0.00 0.01 0.02 0.07 0.16 0.32 0.55 0.82 1.03 1.07 0.91 0.72 0.64 0.61 0.58 0.60 0.67 0.75 0.75 0.68 0.60 0.54 0.50 0.48 0.45 0.42 0.38 0.35 0.34 0.34 0.34 0.33 0.32 0.33 0.33 0.33 0.33 0.33"}, "peaks_in_eV_(and_Mb)": {"r²SCAN, whole hole": "533.8 (1.10), 538.3 (0.81)", "r²SCAN, half a hole": "534.0 (1.12), 538.4 (0.97)", "LAK, whole hole": "533.8 (1.08), 538.2 (0.76)"}, "edge_eV": {"r²SCAN, whole hole": 531.84, "r²SCAN, half a hole": 531.74, "LAK, whole hole": 531.8}, "mean_energy_eV": {"r²SCAN, whole hole": 538.41, "r²SCAN, half a hole": 538.63, "LAK, whole hole": 538.39}}, "run_times": ["r²SCAN ground state, with core levels and field gradients, in VASP (168 atoms): 889 s on 16 vCPUs (Intel Xeon).", "r²SCAN single point with a core hole, and its absorption at that density, in VASP, 8 runs (168 atoms): 1,481 to 2,939 s each on 16 vCPUs (AMD EPYC).", "r²SCAN single point with half a core hole, and its absorption at that density, in VASP, 8 runs (168 atoms): 1,623 to 3,849 s each on 16 vCPUs (AMD EPYC, Intel Xeon).", "LAK single point with a core hole, and its absorption at that density, in VASP, 8 runs (168 atoms): 1,873 to 3,839 s each on 16 vCPUs (AMD EPYC, Intel Xeon).", "LAK ground state, with core levels and field gradients, in VASP (168 atoms): 1,070 s on 16 vCPUs (AMD EPYC)."]}